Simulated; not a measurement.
{"formula": "AgTaF6", "space_group": "P-31c", "property": "elastic stiffness", "method": {"name": "r²SCAN, from the stresses under strains of about 1% with the atoms relaxed, at 0 K", "program": "dft", "known_error": "In our tests of r²SCAN on semiconductors and insulators without moments, the bulk modulus was typically 6% from the measured one (167 crystals), and the shear modulus 4%, mostly too high (57)."}, "notes": ["The constants are the independent ones, in Voigt's notation, with x along a and y in the plane of a and b.", "The first three moduli are a polycrystal's, as Hill's means of Reuss's and Voigt's bounds, and they give the sound speeds and the Debye temperature. The hydrostatic bulk modulus is a single crystal's, in the limit of zero pressure. The minimum conductivity is Cahill's estimate of what vibrations alone would carry in the same solid fully disordered, at high temperature, and isn't the crystal's.", "An elastically stable crystal can still have unstable vibrations.", "The values leave out spin–orbit coupling.", "The remaining notes are on the crystal's structure and ground state.", "r²SCAN puts Cu's and Ag's filled d levels too high, so such a compound's gap is typically 1 to 2 eV too narrow, and can close.", "With spin–orbit coupling a gap in r²SCAN is usually too narrow, so it needn't be nearer the real one than the gap without."], "caution": "Some of these results are doubtful; see the notes after them.", "values": {"bulk_modulus_GPa": 9.9, "shear_modulus_GPa": 4.8, "young_modulus_GPa": 12.5, "poisson_ratio": 0.29, "elastically_stable": true, "elastic_constants_GPa": {"C11": 12.9, "C12": 5.2, "C13": 9.8, "C33": 21.5, "C44": 10.4, "C15": -4.1}, "density_g_per_cm3": 5.12, "hydrostatic_bulk_modulus_GPa": 9.0, "bulk_modulus_bounds_GPa": [9.0, 10.8], "shear_modulus_bounds_GPa": [3.2, 6.4], "universal_anisotropy_index": 5.2, "bulk_over_shear_modulus": 2.05, "young_moduli_along_x_y_z_GPa": [6.0, 6.0, 10.9], "linear_compressibilities_along_x_y_z_per_TPa": [59.4, 59.4, -7.61], "longitudinal_sound_speed_km_per_s": 1.79, "transverse_sound_speed_km_per_s": 0.97, "mean_sound_speed_km_per_s": 1.08, "debye_temperature_K": 127, "minimum_lattice_thermal_conductivity_W_per_m_K": 0.32}, "structure": {"cell": {"a": 5.284, "c": 10.812}, "sites": [["Ag", "2c", "1/3", "2/3", 0.25], ["Ta", "2b", 0, 0, 0], ["F", "12i", 0.0047, 0.2957, 0.103]], "relaxed_in": "r²SCAN", "starting_structure": "a calculated one from the Alexandria database"}, "ground_state": {"method": "r²SCAN", "program": "dft", "energy_above_hull_meV_per_atom": 6, "magnetic_order": "none"}, "notes_on_the_results": {"notes": ["The crystal is so anisotropic that its polycrystal's shear modulus, and what follows from that, is only a rough guide.", "The remaining notes are on the crystal's structure and ground state.", "The crystal lies 6 meV per atom above another structure of this formula, a measured one (COD 1509333) in space group P4_2/mcm."]}, "run_times": {"this_property": ["r²SCAN relaxation in a fixed cell for the elastic constants, 5 runs (16 atoms, 75 k-points): from 8 s (1 step) to 15 s (5 steps) on 16 vCPUs (AMD EPYC), summing to 62 s."]}}